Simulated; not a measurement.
{"formula": "Na2BaThTe4", "space_group": "P2/m", "property": "relaxed structure and formation energy", "method": {"name": "r²SCAN+rVV10", "program": "our DFT code"}, "notes": ["A learned potential took the relaxation's first steps, and DFT finished it. No distortion of lower symmetry was looked for, except any that an order of spins or orbitals brings, so the crystal may be unstable against one.", "The values with spin–orbit coupling rest on a further run, with no atom moved. All the others leave it out. In our tests on ThN and ThTe, the coupling raised the formation energy by 0.01 eV per atom in our DFT code, but by 0.06 and 0.03 in VASP.", "The hull is built from a list of measured and predicted phases of these elements, in the same method. Most of those were relaxed by a learned potential and then loosely by DFT, which in a few left the potential's cell as it was.", "In our tests the cohesive energies of Th to Cm missed by up to 1 eV per atom.", "A label such as Na1 counts that element's sites, in the structure's order.", "The formation energy is relative to bcc Na, bcc Ba, fcc Th and trigonal Te.", "Our list of phases has no other structure of this formula, so none was compared.", "Thorium has no stable isotope, so this crystal is radioactive.", "The gap in r²SCAN+rVV10 is typically 20 to 30% too narrow, by our tests.", "With spin–orbit coupling a gap in r²SCAN+rVV10 is usually too narrow, so it needn't be nearer the real one than the gap without."], "values": {"formation_energy_eV_per_atom": -1.498, "energy_above_hull_meV_per_atom": 45, "cohesive_energy_eV_per_atom": 4.11, "band_gap_eV": 1.6, "gap_is_direct": false, "least_direct_gap_eV": 1.63, "density_g_per_cm3": 5.4, "volume_Å3_per_atom": 35.61, "magnetic_order": "none", "formation_energy_with_spin_orbit_eV_per_atom": -1.494, "band_gap_with_spin_orbit_eV": 1.41, "least_direct_gap_with_spin_orbit_eV": 1.41, "dimensions_of_bonding": 3, "is_polar": false, "nearest_neighbours_Å": {"Th–Te": 3.11, "Na–Te": 3.18, "Ba–Te": 3.4}, "neighbours": {"Na1": "6 Te (4 at 3.39 and 2 at 3.49 Å) [NaTe₆ octahedron, angles 84 to 96°]", "Na2": "6 Te (2 at 3.18 and 4 at 3.20 Å) [NaTe₆ octahedron, angles 86 to 94°]", "Ba": "6 Te (4 at 3.40 and 2 at 3.42 Å) [BaTe₆ octahedron, angles 83 to 97°]", "Th": "6 Te (2 at 3.11 and 4 at 3.20 Å) [ThTe₆ octahedron, angles 86 to 94°]", "Te1": "1 Th at 3.11 Å, 3 Na (2 at 3.20 and 1 at 3.49 Å) and 2 Ba at 3.40 Å", "Te2": "3 Na (1 at 3.18 and 2 at 3.39 Å), 2 Th at 3.20 Å and 1 Ba at 3.42 Å"}, "lowest_mixture_of_other_formulas": [{"formula": "Na2ThTe3", "space_group": "C2/m", "share_of_atoms": 0.75, "formation_energy_eV_per_atom": -1.354, "structure_is_from": "Alexandria"}, {"formula": "BaTe", "space_group": "Fm-3m", "share_of_atoms": 0.25, "formation_energy_eV_per_atom": -2.114, "structure_is_from": "the Materials Project"}], "energy_above_that_mixture_meV_per_atom": 45}, "structure": {"cell": {"a": 7.843, "b": 4.672, "c": 8.265, "beta": 109.82}, "sites": [["Na", "1a", 0, 0, 0], ["Na", "1f", 0, 0.5, 0.5], ["Ba", "1e", 0.5, 0.5, 0], ["Th", "1g", 0.5, 0, 0.5], ["Te", "2m", 0.2495, 0, 0.7218], ["Te", "2n", 0.256, 0.5, 0.2728]], "relaxed_in": "r²SCAN+rVV10", "before_relaxation": {"source": "a calculated one from the Alexandria database", "space_group": "P2/m", "cell": {"a": 7.983, "b": 4.718, "c": 8.336, "beta": 109.87}, "sites": [["Na", "1a", 0, 0, 0], ["Na", "1f", 0, 0.5, 0.5], ["Ba", "1e", 0.5, 0.5, 0], ["Th", "1g", 0.5, 0, 0.5], ["Te", "2m", 0.253, 0, 0.7204], ["Te", "2n", 0.2608, 0.5, 0.2756]]}}, "notes_on_the_results": {"notes": ["Through its 6 Te, Na1 shares edges with 6 Na, 4 Ba and 2 Th, and corners with 6 Th. Through its 6 Te, Na2 shares edges with 6 Na, 2 Ba and 4 Th, and corners with 6 Ba. Through its 6 Te, Ba shares edges with 6 Na, 2 Ba and 4 Th, and corners with 6 Na. Through its 6 Te, Th shares edges with 6 Na, 4 Ba and 2 Th, and corners with 6 Na.", "No moments survive from a start with parallel spins.", "The band gap is indirect, from a point near k = (0.03, 0.13, −0.03) to Γ. At their nearest, the two edges' k-points lie 0.17 Å⁻¹ apart. The least direct gap lies at Γ. Here k is in the reciprocal axes of the conventional cell."], "on_the_method": {"known_error": "On compounds with a large volume per atom in our tests, it missed measured formation enthalpies by 0.06 eV per atom and volumes by 1.7% on average. Its competing phases and elements may have used any of our builds. Put on one zero, their energies agreed within 0.13 meV per atom in nine of ten, but about one magnetic run in fifty ended in another state."}}, "run_times": {"relaxation_and_ground_state": ["The learned potential PET-MAD, first guess at the structure, which DFT may not use (8 atoms): 7 s on 4 vCPUs (AMD EPYC).", "Our DFT code, r²SCAN+rVV10 single point, 2 runs (8 atoms): 11 s (32 k-points, spin-polarised) and 11 s (24 k-points) on 4 vCPUs (Intel Xeon).", "Our DFT code, r²SCAN+rVV10 relaxation (8 atoms, 32 k-points, 6 steps): 25 s on 4 vCPUs (Intel Xeon).", "Our DFT code, r²SCAN+rVV10 relaxation (8 atoms, 140 k-points, 4 steps): 18 s on 16 vCPUs (Intel Xeon).", "Our DFT code, r²SCAN+rVV10 single point with band energies (8 atoms, 32 k-points, bands at 97 k-points): 11 s on 16 vCPUs (Intel Xeon).", "Our DFT code, r²SCAN+rVV10 single point with band energies, 2 runs (8 atoms, 32 k-points): 14 s (bands at 15 k-points) and 19 s (bands at 31 k-points) on 4 vCPUs (Intel Xeon).", "Our DFT code, r²SCAN+rVV10+SOC single point with band energies, 2 runs (8 atoms, 24 k-points): 5 s (bands at 12 k-points) and 8 s (with a search for the band edges over many further k-points) on 16 vCPUs.", "Together these used 17 vCPU-minutes."]}}